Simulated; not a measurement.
{"material": "amorphous Si₅₂La₂₅Zr₂₃ oxide", "nominal_atomic_percent": {"La": 8.7, "O": 65.22, "Si": 18.09, "Zr": 8.0}, "how_its_cells_were_made": "The learned potential PET-MAD-S 1.6 cooled 6 melts of about 100 atoms (starting temperature 4100 to 4300 K) at 90 to 94 K/ps, with its pressure corrected to DFT's, to 45% of their starting temperature, and then to 300 K in a few ps. VASP, in r²SCAN+rVV10 without spin, then relaxed each glass's atoms and volume at 0 K. Springs kept the hot anions from pairing. So fast a quench leaves more disorder than a real glass has, and the composition may really crystallise or unmix.", "cells": 6, "density": {"method": "The volume that VASP's r²SCAN+rVV10 gave after the learned potential's quench.", "known_error": "It was 4% from the measured density (root mean square) in 45 oxide glasses and dense films.", "g_per_cm3": 4.17}, "thermal_conductivity": {"method": "Calculated by the harmonic theory of Allen and Feldman, in r²SCAN+rVV10 without spin, by our plane-wave PAW DFT code. That relaxed each cell's atoms again at its volume, to 0.003 eV/Å, and found its force constants by perturbation theory, at 500 eV and Γ. They were interpolated to 4×4×4 wavevectors, with the long-ranged forces of the Born charges. A mode's diffusivity sums its couplings to the others by the heat flux, and we gave that sum's delta function a Gaussian's standard deviation of 1.2 to 1.3 meV, which is four spacings of the lower half of the modes. The modes have Bose–Einstein statistics, and the structure is frozen at every temperature. Anharmonicity, the long free paths of sound waves, any electrons' heat and a film's interfaces are left out.", "known_error": "It usually reads low, and it failed its check on films. For about 55 bulk oxide glasses at room temperature, it gave a median 0.8 of the measured value, and 0.65 to 1.1 for eight in ten. About a quarter of those were measured as diffusivities, which we multiplied by our own heat capacities. For 19 oxide and nitride films the median was 0.8 too, but that range was 0.5 to 1.6, and it predicted the changes between one laboratory's films no better than assuming none. In–Zn and In–Ga–Zn oxides read 0.45 to 0.75, and no oxide of Hf or Zr could be checked. Other temperatures are nearly unchecked, and the cold values can be much lower still, as Si₃N₄'s was at 100 K.", "numerical_tests": "In tests on three to fourteen oxide cells each, other k-points, a higher cutoff or HSE06 moved the value at 300 K by under 2%. Twice the atoms moved Al₂O₃'s by 2%, and SiO₂'s by −1 ± 8%. VASP's force constants, with our own sum, agreed within 3% in two cells.", "cautions": ["Some of these results are doubtful; see the notes after them."], "at_300_k_w_per_m_k": 0.673, "its_standard_error_over_the_cells": 0.02, "by_cell_at_300_k_w_per_m_k": {"1": 0.742, "2": 0.669, "3": 0.641, "4": 0.651, "5": 0.683, "6": 0.65}, "thermal_diffusivity_at_300_k_mm2_per_s": 0.33, "by_temperature_w_per_m_k": {"100 K": 0.359, "150 K": 0.482, "200 K": 0.567, "250 K": 0.628, "300 K": 0.673, "400 K": 0.733, "500 K": 0.77, "600 K": 0.794}, "notes_on_the_results": {"cautions": ["In cells 3 and 6, some interpolated modes away from Γ are imaginary, and are left out."]}}, "minimum_thermal_conductivity": {"method": "Cahill and Pohl's formula, for comparison, with the speeds of sound from Voigt's averages of VASP's r²SCAN+rVV10 elastic constants. For those a learned potential proposed how the ions follow a strain.", "known_error": "For about 75 oxides and nitrides, the value at 300 K was a median 1.0 times the measured one, and 0.7 to 1.6 for eight in ten. Such cells' Young's moduli average about a fifth under the measured ones, so the speeds are probably a tenth low.", "longitudinal_and_transverse_speeds_km_per_s": [5.07, 2.73], "at_300_k_w_per_m_k": 0.91, "at_high_temperature_w_per_m_k": 1.0}, "thermodynamics": {"method": "Our harmonic sums over the same r²SCAN+rVV10 modes of our DFT code, at constant volume.", "known_error": "They weren't checked against measurements. They leave out anharmonicity, expansion, the glass transition and the configurational entropy.", "heat_capacity_j_per_g_k": {"100 K": 0.202, "150 K": 0.301, "200 K": 0.379, "250 K": 0.441, "300 K": 0.489, "400 K": 0.558, "500 K": 0.602, "600 K": 0.631}, "vibrational_entropy_at_300_k_j_per_k_and_mole_of_atoms": 18.0, "zero_point_energy_mev_per_atom": 83.6}, "vibrations": {"method": "Our sums over the same harmonic r²SCAN+rVV10 modes and Allen–Feldman diffusivities of our DFT code, with the cells pooled. A participation ratio is 1 where all atoms share a mode's energy equally.", "known_error": "They weren't checked against measurements. In four cells of various glasses, VASP's wavenumbers agreed within about 5 cm⁻¹ (root mean square). So small a cell describes the lowest band poorly, and overstates a localised mode's participation ratio.", "columns": ["per cent of the modes", "their mean diffusivity in mm²/s", "per cent of the conductivity at 300 K", "their mean participation ratio at Γ", "per cent of the infrared intensity at Γ, by the Born charges of every cell"], "by_wavenumber_per_cm": {"0 to 100": [8.6, 0.598, 22.6, 0.2, 0.9], "100 to 200": [16.5, 0.407, 28.4, 0.37, 4.9], "200 to 300": [15.3, 0.302, 18.3, 0.41, 8.7], "300 to 400": [12.7, 0.254, 11.4, 0.36, 8.9], "400 to 500": [11.7, 0.266, 9.5, 0.38, 13.9], "500 to 600": [8.6, 0.238, 5.3, 0.33, 8.4], "600 to 700": [4.3, 0.138, 1.3, 0.18, 4.1], "700 to 800": [3.7, 0.093, 0.6, 0.14, 4.8], "800 to 900": [4.3, 0.083, 0.5, 0.1, 10.2], "900 to 1000": [7.7, 0.17, 1.3, 0.17, 20.3], "1000 to 1100": [5.3, 0.204, 0.8, 0.14, 11.3], "1100 to 1200": [1.4, 0.261, 0.2, 0.06, 3.7]}}, "dielectric_response": {"method": "Perturbation theory in r²SCAN+rVV10 by our DFT code, on a shifted 2×2×2 mesh, with the ions' part from the harmonic modes at Γ. One soft mode can dominate that part in a cell, so these are medians over every cell.", "known_error": "These weren't themselves checked against measurements. In 356 oxide cells both constants were a median 2% above those of a method in VASP, whose static constant erred by about 25% against measured oxides. That one was 1.6 to 1.8 times too high for five of nine films with much La or Zr, and only 0.4 to 0.6 of the four highest measured constants, those of Nb₂O₅, SrTa₂O₆, LaLuO₃ and a bismuth borate.", "electronic_dielectric_constant": 3.23, "static_dielectric_constant": 12.2, "mean_born_charges_e": {"La": 4.07, "O": -2.06, "Si": 3.35, "Zr": 4.73}}, "run_times": ["r²SCAN+rVV10 relaxation, perturbation theory with a field and Allen–Feldman sums in our DFT code, 6 runs (98 to 103 atoms): 336 to 596 s each on 16 vCPUs (AMD EPYC)."]}